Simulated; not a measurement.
{"formula": "ScTa6Cl18", "space_group": "R-3", "property": "relaxed structure and formation energy", "method": {"name": "r²SCAN", "program": "dft", "known_error": "On oxides and halides in our tests, it missed measured formation enthalpies by 0.07 eV per atom and volumes by 1% on average. Its competing phases and elements may have used any of our builds. Put on one zero, their energies agreed within 0.13 meV per atom in nine of ten, but about one magnetic run in fifty ended in another state."}, "notes": ["A learned potential took the relaxation's first steps, and DFT finished it. No distortion of lower symmetry was looked for, except any that an order of spins or orbitals brings, so the crystal may be unstable against one.", "The values with spin–orbit coupling rest on a further run, with no atom moved and the spins started along c. All the others leave it out.", "In our tests the cohesive energies of 22 transition metals missed by 0.4 eV per atom on average, and a compound carries its elements' errors in proportion.", "A label such as Cl1 counts that element's sites, in the structure's order.", "The formation energy is relative to hcp Sc (ferromagnetic in r²SCAN, unlike the real metal; the moments lower that metal by about 40 meV per Sc atom), bcc Ta and Cl₂ molecules.", "Our list of phases has no other structure of this formula, so none was compared.", "Its gap is called direct or indirect in the zone of the magnetic cell, which is twice as large as the crystal's primitive cell and folds its bands.", "r²SCAN can choose the wrong magnetic order, or give one to a crystal that really has none."], "caution": "Some of these results are doubtful; see the notes after them.", "values": {"formation_energy_eV_per_atom": -1.69, "energy_above_hull_meV_per_atom": 0, "cohesive_energy_eV_per_atom": 4.69, "band_gap_eV": 0.28, "gap_is_direct": false, "least_direct_gap_eV": 0.31, "density_g_per_cm3": 4.7, "volume_Å3_per_atom": 24.99, "magnetic_order": "antiferromagnetic", "kind_of_order_is_decided_in_this_method": true, "net_moment_μB_per_formula_unit": 0.0, "formation_energy_with_spin_orbit_eV_per_atom": -1.687, "band_gap_with_spin_orbit_eV": 0.28, "dimensions_of_bonding": 3, "is_polar": false, "nearest_neighbours_Å": {"Ta–Cl": 2.43, "Sc–Cl": 2.51}, "neighbours": {"Sc": "6 Cl at 2.51 Å [ScCl₆ octahedron]", "Ta": "5 Cl at 2.43 to 2.65 Å and 4 Ta at 2.91 Å", "Cl1": "1 Sc at 2.51 Å and 1 Ta at 2.65 Å (Sc–Cl–Ta 138°)", "Cl2": "2 Ta at 2.44 and 2.45 Å (73° apart)", "Cl3": "2 Ta at 2.43 and 2.44 Å (73° apart)"}, "lowest_mixture_of_other_formulas": [{"formula": "Ta2Cl5", "space_group": "Ia-3d", "share_of_atoms": 0.84, "formation_energy_eV_per_atom": -1.546, "structure_is_from": "the Materials Project"}, {"formula": "ScCl3", "space_group": "R-3", "share_of_atoms": 0.16, "formation_energy_eV_per_atom": -2.446, "structure_is_from": "the Materials Project"}], "energy_above_that_mixture_meV_per_atom": 0}, "structure": {"cell": {"a": 9.303, "c": 25.008}, "sites": [["Sc", "3a", 0, 0, 0], ["Ta", "18f", 0.0471, 0.1994, 0.5476], ["Cl", "18f", 0.0173, 0.2292, 0.9422], ["Cl", "18f", 0.0479, 0.2525, 0.1677], ["Cl", "18f", 0.0547, 0.2344, 0.3888]], "relaxed_in": "r²SCAN", "before_relaxation": {"source": "a guess, made by putting other elements into another crystal's structure, and relaxing or resizing it with learned potentials", "space_group": "R-3", "cell": {"a": 9.319, "c": 24.891}, "sites": [["Sc", "3a", 0, 0, 0], ["Ta", "18f", 0.0472, 0.1993, 0.5477], ["Cl", "18f", 0.0199, 0.2302, 0.9421], ["Cl", "18f", 0.0487, 0.2529, 0.168], ["Cl", "18f", 0.0543, 0.2337, 0.3882]]}}, "notes_on_the_results": {"notes": ["The hull is built from a list of measured and predicted phases of these elements, in the same method. Most of those were relaxed by a learned potential and then loosely by DFT, which in a few left the potential's cell as it was. Unlike the crystal, the competing phases and elements weren't searched for opposed orders of spins that no one atom holds, which could lower some of them.", "Through its 6 Cl, Sc shares corners with 6 Ta. Through its 5 Cl, Ta shares corners with 1 Sc and 4 Ta (Ta–Cl–Ta 73°).", "The relaxed crystal is itself among the listed phases, one built by analogy with a form of LuNb₆Cl₁₈.", "Each spin is spread over several atoms or lies between them. The spin density's absolute value adds up to 1.15 μB per formula unit, and the moments within atomic spheres, without their signs, to 0.57. The state that counts as parallel spins has a net moment of 1.00 μB per formula unit.", "Spin–orbit coupling changes the gap by at most a third, and on average narrows the direct gaps by under a third of the least one, so the bands are taken not to be inverted by it. Its band edges weren't searched for again with spin–orbit coupling, so its gap with that may be too wide.", "In r²SCAN, a gap as narrow as this crystal's is often half the real one, or less."]}, "run_times": {"relaxation_and_ground_state": ["The learned potential PET-MAD, first guess at the structure, which DFT may not use (25 atoms): 14 s on 4 vCPUs (AMD EPYC).", "r²SCAN single point (25 atoms, 16 k-points, spin-polarised): 17 s on 4 vCPUs (AMD EPYC).", "r²SCAN single point, 5 runs (25 atoms): from 4 s (50 k-points, light settings) to 23 s (50 k-points, spin-polarised, light settings) on 16 vCPUs, summing to 78 s.", "r²SCAN relaxation (25 atoms, 50 k-points, spin-polarised, 4 steps): 12 s on 16 vCPUs (AMD EPYC).", "r²SCAN single point, 7 runs (spin-polarised): from 12 s (25 atoms, 2×2×2 k-mesh, light settings) to 3.9 min (50 atoms, 32 k-points) on 4 vCPUs (Intel Xeon), summing to 11 min.", "r²SCAN single point, 6 runs (50 atoms, spin-polarised): from 1.9 min (98 k-points) to 5.9 min (32 k-points) on 16 vCPUs (Intel Xeon), summing to 19 min.", "r²SCAN single point with band energies, 2 runs (50 atoms, 32 k-points, spin-polarised): 96 s (bands at 48 k-points) and 4.7 min (bands at 33 k-points) on 16 vCPUs (Intel Xeon).", "r²SCAN single point with band energies (50 atoms, 16 k-points, bands at 10 k-points, spin-polarised): 2.6 min on 4 vCPUs (Intel Xeon).", "r²SCAN+SOC single point with band energies (50 atoms, 16 k-points, bands at 10 k-points): 44 min on 16 vCPUs (Intel Xeon).", "Together these used 20 vCPU-hours."]}}